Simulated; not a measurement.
{"formula": "Ag2BiO3", "space_group": "Pnn2", "property": "spin–orbit splittings at the band edges", "method": {"name": "r²SCAN with spin–orbit coupling", "program": "dft", "known_error": "In our tests on 11 semiconductors with no atom heavier than tellurium, r²SCAN's split-off energies were typically 5% under the measured ones (in Carrier and Wei, arXiv:cond-mat/0403409), while its gaps are usually too narrow, and its spin splittings have had only one test against measurement (Sakano et al., arXiv:1205.3005)."}, "notes": ["The bands, and so the gap, were made self-consistent with spin–orbit coupling, with no atom moved.", "Coordinates of k are in the reciprocal axes of the conventional cell.", "The remaining notes are on the crystal's structure and ground state.", "r²SCAN puts Cu's and Ag's filled d levels too high, so such a compound's gap is typically 0.8 to 1.5 eV too narrow, and can close."], "values": {"r²SCAN_gap_without_the_coupling_eV": 0.97, "r²SCAN_gap_with_the_coupling_eV": 0.92, "valence_top_at": "zone-boundary point k = (0.5, 0.5, 0.5)", "conduction_bottom_at": "near k = (0.42, 0.5, 0.5)", "valence_spin_splitting_meV": 0, "valence_spin_splitting_coefficient_α_eV_Å": "under 0.05", "conduction_spin_splitting_meV": 45, "conduction_spin_splitting_coefficient_α_eV_Å": 0.27}, "measured": ["Measured: band gap 1.25 eV (orthorhombic Pnn2, ceramic, spectroscopic ellipsometry).", "Measured: optical gap 1.25 eV (roughly, at an unstated temperature, by spectroscopic ellipsometry, on a polycrystal)."], "structure": {"cell": {"a": 6.041, "b": 6.302, "c": 9.595}, "sites": [["Ag", "4c", 0.0278, 0.2532, 0], ["Ag", "4c", 0.2467, 0.0011, 0.2569], ["Bi", "2a", 0, 0, 0.6459], ["Bi", "2b", 0, 0.5, 0.3554], ["O", "4c", 0.1085, 0.7139, 0.5075], ["O", "4c", 0.1738, 0.6844, 0.1968], ["O", "4c", 0.1969, 0.8214, 0.8186]], "relaxed_in": "r²SCAN", "starting_structure": "a measured one from the Crystallography Open Database"}, "ground_state": {"method": "r²SCAN", "program": "dft", "energy_above_hull_meV_per_atom": 0, "magnetic_order": "none"}, "notes_on_the_results": {"notes": ["Without the coupling, neither edge is a threefold level that lies clear of the other bands, so no split-off energy is given.", "Spins at the valence edge: the band's two branches lie within 1 meV of each other. Near the zone-boundary point k = (0.5, 0.5, 0.5) they have no splitting that is linear in k, or one with a coefficient under 0.05 eV Å. The fit gives about 0.031, which is too small to be resolved here.", "Spins at the conduction edge: the band's two branches lie 45 meV apart. The edge lies 0.087 Å⁻¹ from the zone-boundary point k = (0.5, 0.5, 0.5), where time reversal makes them meet, and 13 meV lower than the band there. Near that point they part by 2αk, with a linear coefficient α of 0.27 eV Å along [1 0 0], 0.18 along [0 1 0], and next to nothing at right angles to both. The spins turn the opposite way to k as k goes round the point, in Dresselhaus's pattern. Their component along any one axis makes up at most 70% of their squared length, with each direction of k weighted by its splitting squared. Rashba's pattern makes up 4% of the spins' squared length, with the same weights."]}, "run_times": {"this_property": ["r²SCAN+SOC single point with band energies (24 atoms, 24 k-points, with a search for the band edges over many further k-points): 2.0 min on 16 vCPUs (AMD EPYC)."]}}